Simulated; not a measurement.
{"formula": "RbKBeBr4", "space_group": "P2_1/m", "property": "relaxed structure and formation energy", "method": {"name": "r²SCAN+rVV10", "program": "dft"}, "notes": ["A learned potential took the relaxation's first steps, and DFT finished it. No distortion of lower symmetry was looked for, except any that an order of spins or orbitals brings, so the crystal may be unstable against one.", "The hull is built from a list of measured and predicted phases of these elements, in the same method. Most of those were relaxed by a learned potential and then loosely by DFT, which in a few left the potential's cell as it was.", "A label such as Br1 counts that element's sites, in the structure's order.", "The formation energy is relative to bcc Rb, bcc K, hcp Be and solid Br₂.", "Our list of phases has no other structure of this formula, so none was compared.", "The gap of a halide in r²SCAN+rVV10 is typically 25 to 35% too narrow, by our tests."], "structure": {"cell": {"a": 6.66, "b": 7.175, "c": 9.542, "beta": 110.44}, "sites": [["Rb", "2e", 0.1662, 0.25, 0.4024], ["K", "2e", 0.3051, 0.25, 0.9695], ["Be", "2e", 0.6777, 0.25, 0.7815], ["Br", "2e", 0.8459, 0.25, 0.0278], ["Br", "2e", 0.9023, 0.25, 0.6608], ["Br", "4f", 0.474, 0.0033, 0.7235]], "relaxed_in": "r²SCAN+rVV10", "before_relaxation": {"source": "a calculated one from the Alexandria database", "space_group": "P2_1/m", "cell": {"a": 7.085, "b": 7.359, "c": 9.682, "beta": 109.03}, "sites": [["Rb", "2e", 0.1921, 0.25, 0.4142], ["K", "2e", 0.2934, 0.25, 0.9621], ["Be", "2e", 0.6953, 0.25, 0.7904], ["Br", "2e", 0.8534, 0.25, 0.0285], ["Br", "2e", 0.9019, 0.25, 0.6621], ["Br", "4f", 0.4982, 0.01, 0.7352]]}}, "values": {"formation_energy_eV_per_atom": -1.688, "energy_above_hull_meV_per_atom": 0, "cohesive_energy_eV_per_atom": 3.34, "band_gap_eV": 5.22, "gap_is_direct": false, "least_direct_gap_eV": 5.24, "density_g_per_cm3": 3.52, "volume_Å3_per_atom": 30.52, "magnetic_order": "none", "dimensions_of_bonding": 3, "is_polar": false, "nearest_neighbours_Å": {"Be–Br": 2.18, "K–Br": 3.22, "Rb–Br": 3.46}, "neighbours": {"Rb": "8 Br at 3.46 to 3.64 Å", "K": "9 Br at 3.22 to 3.73 Å and 1 Be at 3.53 Å", "Be": "4 Br (3 at 2.18 and 1 at 2.22 Å) [BeBr₄ tetrahedron]", "Br1": "1 Be at 2.22 Å, 4 K (1 at 3.29, 1 at 3.45 and 2 at 3.73 Å) and 1 Rb at 3.46 Å", "Br2": "1 Be at 2.18 Å, 1 K at 3.22 Å and 3 Rb (1 at 3.49 and 2 at 3.64 Å)", "Br3": "1 Be at 2.18 Å, 2 K at 3.32 and 3.43 Å and 2 Rb at 3.51 and 3.54 Å"}, "lowest_mixture_of_other_formulas": [{"formula": "K2BeBr4", "space_group": "P2_1/m", "share_of_atoms": 0.5, "formation_energy_eV_per_atom": -1.668, "structure_is_by_analogy": true}, {"formula": "Rb2BeBr4", "space_group": "P2_1/c", "share_of_atoms": 0.5, "formation_energy_eV_per_atom": -1.699, "structure_is_by_analogy": true}], "energy_above_that_mixture_meV_per_atom": -4}, "notes_on_the_results": {"notes": ["No moments survive from a start with parallel spins.", "The band gap is indirect, from the zone-boundary point k = (0.5, 0, 0) to Γ. The least direct gap lies at Γ. Here k is in the reciprocal axes of the conventional cell."], "on_the_method": {"known_error": "On compounds with a large volume per atom in our tests, it missed measured formation enthalpies by 0.06 eV per atom and volumes by 1.7% on average. Its competing phases and elements may have used any of our builds. Put on one zero, their energies agreed within 0.13 meV per atom in nine of ten, but about one magnetic run in fifty ended in another state."}}, "run_times": {"relaxation_and_ground_state": ["The learned potential PET-MAD, first guess at the structure, which DFT may not use (14 atoms): 12 s on 4 vCPUs (Intel Xeon).", "r²SCAN+rVV10 single point (14 atoms, 24 k-points, spin-polarised): 17 s on 4 vCPUs (AMD EPYC).", "r²SCAN+rVV10 single point (14 atoms, 96 k-points): 7 s on 16 vCPUs (AMD EPYC).", "r²SCAN+rVV10 relaxation (14 atoms, 24 k-points, 6 steps): 7 s on 16 vCPUs (AMD EPYC).", "r²SCAN+rVV10 single point with band energies, 2 runs (14 atoms, 24 k-points): 5 s (bands at 20 k-points) and 6 s (bands at 71 k-points) on 16 vCPUs (AMD EPYC).", "Together these used 8.6 vCPU-minutes."]}}